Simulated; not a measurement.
{"formula": "IrSb2", "space_group": "P2_1/c", "property": "point defect", "of": {"defect": "As on Sb's site", "site": ["Sb", "4e", 0.1555, 0.6372, 0.3225]}, "method": {"name": "HSE06 supercell at one k-point, with the atoms held where r²SCAN left them after a search in PBEsol, and corrected for its size", "program": "VASP 6.6.1, with our DFT code for the band gap and the permittivities, and pydefect 0.10.1 for the correction", "known_error": "This sort of defect wasn't checked systematically, but donors' levels deeper than 0.1 eV were 0.3 eV from measured ones on average, and anion vacancies' 0.5 eV."}, "notes": ["An electron that might trap itself beside it wasn't sought. Only the nearest neighbours are listed, so longer bonds may be left out."], "caution": "Some of these results are doubtful; see the notes after them.", "structure": {"cell": {"a": 6.647, "b": 6.594, "c": 6.746, "beta": 114.76}, "sites": [["Ir", "4e", 0.2287, 0.0007, 0.21], ["Sb", "4e", 0.1555, 0.6372, 0.3225], ["Sb", "4e", 0.3505, 0.1338, 0.6223]], "relaxed_in": "r²SCAN", "starting_structure": "a calculated one from the Materials Project"}, "values": {"host_band_gap_eV": 0.76}, "ground_state": {"method": "r²SCAN", "program": "our DFT code", "energy_above_hull_meV_per_atom": 0, "magnetic_order": "none"}, "notes_on_the_results": {"notes": ["Charges from +2 to −2 were calculated, in a supercell of 48 atoms whose images lie 9.8 Å apart. There, at one mean-value k-point, away from Γ, VASP relaxed 17 defect structures with PBEsol, and then, with r²SCAN, the best at each charge that the defect held. A relaxation stops, often at its first step in the second functional, once it is predicted to gain under 4 meV more in the first or 8 meV in the second, and that gain is counted. One that runs out of steps may have up to 50 meV left. The size correction (after Kumagai and Oba) uses a static permittivity of 29 to 31 by axis. Of two sites it is on the one that is lowest at a charge of 0, by 0.31 eV in PBEsol. Its other charges were started only there, and on another site its levels may differ.", "VASP then ran HSE06 on two of the defect's structures and on the perfect cell, with the atoms held. Those are the states that were stable in r²SCAN or might become so, and the hybrid hasn't tested any other charge. The valence-band top is the perfect cell's highest level, moved by r²SCAN's step from its k-point to the true top, and the gap of 0.8 eV is HSE06's by our DFT code. These values leave out spin–orbit coupling, which widens the ground state's gap by 0.04 eV.", "The study in r²SCAN has these doubts. At a charge of −2, but for the move of the conduction-band bottom to HSE06's, electrons are bound hardly more deeply than in the perfect crystal, if at all, and may lie on the host. So that charge isn't counted. Whether a charge more negative than 0 is stable isn't known, since that turns on an energy that this method can't give. The hybrid ran only on its structures, so a level beside a charge of −2 isn't settled here either.", "As the Fermi level rises through the gap, the defect's charge seems to go from 0 to −2. (0/−2) isn't settled, and came out 0.72 eV above the valence-band top and 0.04 eV below the conduction-band bottom. It takes more than one electron at once, and there the charge −1 lies at most 0.04 eV higher (which is what a free electron adds to the charge of 0), so the size of any negative U isn't known. No positive state was found to be stable in the gap.", "Counting from the valence-band top, the study from r²SCAN's energies, in the same gap, has (0/−2) at 0.73 eV. Not all of that study's levels are settled.", "At a charge of 0, it has 3 Ir at 2.51 to 2.54 Å and 1 Sb at 2.78 Å, where Sb had 3 Ir at 2.62 Å and 1 Sb at 2.86 Å. At a charge of −2, it has 3 Ir at 2.49 to 2.54 Å and 1 Sb at 2.79 Å, where Sb had 3 Ir at 2.62 Å and 1 Sb at 2.86 Å.", "That near the conduction-band bottom, and at so high a charge, (0/−2) may not lie in the gap at all, given the error of the correction for the cell's size.", "The remaining notes are on the crystal's structure and ground state.", "An estimate puts this formula's other structure higher. It rests on a stored DFT result in ABINIT's r²SCAN, shifted by a fit to the scale of our DFT code's r²SCAN. Only the shift depends on a structure that a learned potential relaxed.", "Without spin–orbit coupling, a narrow gap in r²SCAN of a compound of Sb, Te, Hg or Tl can be too wide as well as too narrow."]}, "run_times": {"this_property": ["Our DFT code, r²SCAN single point (12 atoms, 32 k-points): 9 s on 4 vCPUs (AMD EPYC).", "Our DFT code, HSE06 single point with band energies (12 atoms, 64 k-points, bands at 8 k-points): 5.0 min on 16 vCPUs (AMD EPYC).", "Our DFT code, r²SCAN single point with band energies (12 atoms, 72 k-points, bands at 4 k-points): 14 s on 4 vCPUs (AMD EPYC).", "Our DFT code, r²SCAN DFPT Γ-point phonons, permittivity and Born charges with their ground state (12 atoms, 96 k-points, 288-point k-mesh for the density and further k-points of its own for the field's response): 4.4 min on 16 vCPUs (AMD EPYC).", "pydefect, finite-size charge corrections, 15 runs: 2 to 3 s each on 4 vCPUs, summing to 32 s.", "Its runs, timed or not, include those on the perfect crystal, and the semilocal search for the defect's structures."]}}